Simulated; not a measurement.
{"formula": "YAl7N8", "space_group": "Cm", "property": "spin–orbit splittings at the band edges", "method": {"name": "r²SCAN with spin–orbit coupling", "program": "dft", "known_error": "In our tests on 11 semiconductors with no atom heavier than tellurium, r²SCAN's split-off energies were typically 5% under the measured ones (in Carrier and Wei, arXiv:cond-mat/0403409), while its gaps are usually too narrow, and its spin splittings have had only one test against measurement (Sakano et al., arXiv:1205.3005)."}, "notes": ["The bands, and so the gap, were made self-consistent with spin–orbit coupling, with no atom moved.", "Coordinates of k are in the reciprocal axes of the conventional cell.", "The remaining notes are on the crystal's structure and ground state.", "The gap in r²SCAN is typically 20 to 30% too narrow, by our tests."], "structure": {"cell": {"a": 10.182, "b": 6.377, "c": 7.505, "beta": 132.21}, "sites": [["Y", "2a", 0, 0, 0], ["Al", "2a", 0.0957, 0, 0.6747], ["Al", "2a", 0.5066, 0, 0.017], ["Al", "2a", 0.5782, 0, 0.6701], ["Al", "4b", 0.2526, 0.2555, 0.5069], ["Al", "4b", 0.3453, 0.2474, 0.1841], ["N", "2a", 0.219, 0, 0.0078], ["N", "2a", 0.285, 0, 0.6752], ["N", "2a", 0.7011, 0, 0.0124], ["N", "2a", 0.7467, 0, 0.6391], ["N", "4b", 0.0348, 0.2706, 0.1953], ["N", "4b", 0.4445, 0.2547, 0.5126]], "relaxed_in": "r²SCAN", "starting_structure": "an ordered model of a disordered alloy, made by putting other elements into a structure from the Materials Project or the Crystallography Open Database and relaxing it with the learned potential PET-OMat"}, "values": {"r²SCAN_gap_without_the_coupling_eV": 3.78, "r²SCAN_gap_with_the_coupling_eV": 3.78, "valence_top_at": "near k = (0.4, 0.47, 0.03)", "conduction_bottom_at": "Γ", "valence_spin_splitting_meV": 12, "valence_spin_splitting_coefficient_α_eV_Å": 0.1, "conduction_spin_splitting_meV": 0, "conduction_spin_splitting_coefficient_α_eV_Å": "under 0.05"}, "ground_state": {"method": "r²SCAN", "program": "dft", "energy_above_hull_meV_per_atom": 152, "magnetic_order": "none"}, "notes_on_the_results": {"notes": ["Without the coupling, neither edge is a threefold level that lies clear of the other bands, so no split-off energy is given.", "Spins at the valence edge: the band's two branches lie 12 meV apart. The edge lies 0.072 Å⁻¹ from the zone-boundary point k = (0.5, 0.5, 0), where time reversal makes them meet, and 3.0 meV higher than the band there. Near that point they part by 2αk, with a linear coefficient α of 0.10 eV Å roughly across [2 −3 0] and next to nothing along it. The spins turn the opposite way to k as k goes round the point, in Dresselhaus's pattern. Their component along any one axis makes up at most 66% of their squared length, with each direction of k weighted by its splitting squared. By the same measure, Rashba's pattern makes up 13%. The points that are equivalent to it, or nearly, have other axes, and over them all the share is 52%.", "Spins at the conduction edge: the band's two branches lie within 1 meV of each other. Near Γ they have no splitting that is linear in k, or one with a coefficient under 0.05 eV Å."]}, "run_times": {"this_property": ["r²SCAN+SOC single point with band energies (16 atoms, 45 k-points, with a search for the band edges over many further k-points): 18 s on 16 vCPUs (AMD EPYC)."]}}